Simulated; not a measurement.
{"formula": "Ba2FeO3Br", "space_group": "P4/nmm", "property": "effective masses", "method": {"name": "r²SCAN+U+rVV10 without spin–orbit coupling or phonons, as the bare bands' conductivity masses, averaged over each edge's carriers at 300 K", "program": "The DFT code and BoltzTraP2 26.3.1"}, "notes": ["A carrier's mass is the harmonic mean over directions.", "The distance to the next band is the least at one k-point, among the states within 0.1 eV of the edge.", "The masses are averaged over magnetic domains.", "The moments are held in their order, which a real crystal may have lost at 300 K. Another order, even of nearly the same energy, can halve or double a heavy mass.", "Values are capped at 50 mₑ. A heavier mass is only rough, and the interpolation's noise can make it far too light.", "These masses can depend strongly on the U, and with the same U two codes differed by a quarter in one of our tests. Real carriers in such a crystal may hop as small polarons, which are left out.", "The remaining notes are on the crystal's structure and ground state.", "In our tests on oxides, the gap in r²SCAN with a U missed measured ones by 0.5 eV on average, and was about as often too wide as too narrow.", "r²SCAN+U+rVV10 can choose the wrong magnetic order, or give one to a crystal that really has none."], "caution": "Some of these results are doubtful; see the notes after them.", "structure": {"origin_choice": 2, "cell": {"a": 4.062, "c": 15.767}, "sites": [["Ba", "2c", 0.25, 0.25, 0.0921], ["Ba", "2c", 0.25, 0.25, 0.3309], ["Fe", "2c", 0.25, 0.25, 0.8026], ["O", "2c", 0.25, 0.25, 0.9222], ["O", "4f", 0.75, 0.25, 0.2178], ["Br", "2c", 0.25, 0.25, 0.5768]], "relaxed_in": "r²SCAN+U+rVV10 (U = 2.5 eV on Fe)", "starting_structure": "a calculated one from the Materials Project"}, "values": {"electron_mass_mₑ": 39, "electron_masses_by_direction_mₑ": {"in the ab plane": 26, "along c": "over 50"}, "electron_density_of_states_mass_mₑ": 18, "effective_density_of_conduction_states_at_300_K_per_cm3": 1.9e+21, "distance_to_the_next_conduction_band_of_its_spin_eV": 0.0, "hole_mass_mₑ": 1.3, "hole_masses_by_direction_mₑ": {"in the ab plane": 0.86, "along c": "over 50"}, "hole_density_of_states_mass_mₑ": 3.9, "effective_density_of_valence_states_at_300_K_per_cm3": 2e+20, "distance_to_the_next_valence_band_of_its_spin_eV": 0.0}, "ground_state": {"method": "r²SCAN+U+rVV10", "program": "dft", "energy_above_hull_meV_per_atom": 0, "magnetic_order": "antiferromagnetic"}, "notes_on_the_results": {"notes": ["Electrons: 26.3 mₑ in the ab plane and 3200 along c, with a harmonic mean of 39.3. Their density-of-states mass, with all bands and valleys, is 18.1 mₑ. At the edge's own wavevector, the next band of its spin lies 0.07 eV higher. Among the states within 0.1 eV of the edge, that vertical distance falls to zero.", "Holes: 0.86 mₑ in the ab plane and 350 along c, with a harmonic mean of 1.29. Their density-of-states mass, with all bands and valleys, is 3.95 mₑ. At the edge's own wavevector, the next band of its spin lies 0.02 eV lower. Among the states within 0.1 eV of the edge, that vertical distance falls to zero.", "The magnetic cell is twice as large as the crystal's primitive cell. That folds the bands, so the next band can be the same one, brought from another wavevector."], "on_the_method": {"known_error": "We have no test on magnets or on bands as narrow as its electrons', whose masses depend strongly on the functional and the U, and whose real carriers often hop as small polarons."}}, "run_times": {"this_property": ["r²SCAN+U+rVV10 single point with band energies, 6 runs (28 atoms, 80 k-points, spin-polarised): from 47 s (bands at 43 k-points) to 3.2 min (bands at 320 k-points) on 16 vCPUs (Intel Xeon), summing to 11 min.", "BoltzTraP2, band interpolation and Boltzmann transport (28 atoms, 34 bands, 454 irreducible k-points): 14 s on 4 vCPUs (Intel Xeon).", "Together these used 3.0 vCPU-hours."]}}